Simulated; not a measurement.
{"formula": "AgIn5S8", "space_group": "P-42m", "property": "phonon spectrum", "method": {"name": "harmonic phonons by finite displacements in r²SCAN+rVV10", "program": "The DFT code for the forces and phonopy 4.13 for the interpolation, with our own scripts for the force constants and sums", "known_error": "In our tests of r²SCAN on insulators without moments, the highest optical frequency at Γ, without any longitudinal shift, was typically 1.3% from the measured one (91 crystals) and the entropy at 298 K 1.2% (62), with nine in ten within about 6 and 4%, but one soft polar mode was 30% too low."}, "notes": ["The force constants are from frozen waves at 6 distinct wavevectors, on a superlattice that is at least 11 Å across.", "The LO–TO splitting is from Born charges and ε∞ found by perturbation theory with r²SCAN.", "The optical frequencies at Γ are without the shift of the longitudinal modes.", "The sums over the modes are given whether or not the crystal survives to each temperature, and leave out anharmonicity and thermal expansion.", "An instability between the calculated wavevectors could be missed, as could a weak one to a uniform strain.", "The Debye temperature is that of a Debye spectrum with the same mean frequency, and can lie far from the usual one, which rests on the sound waves.", "The dispersion's lines are in the reciprocal axes of the conventional cell, and run from Γ up to the wave that doubles the primitive cell. A point with * is interpolated, which is least sure for the lowest branches, and can make a real mode imaginary. At ζ = 0 the longitudinal modes have their shift for that direction.", "The remaining notes are on the crystal's structure and ground state.", "r²SCAN+rVV10 puts Cu's and Ag's filled d levels too high, so such a compound's gap is typically 0.6 to 1.1 eV too narrow, and can close."], "structure": {"cell": {"a": 5.57, "c": 11.335}, "sites": [["Ag", "1a", 0, 0, 0], ["In", "1b", 0.5, 0.5, 0.5], ["In", "4m", 0, 0.5, 0.2463], ["S", "4n", 0.2307, 0.2307, 0.3866], ["S", "4n", 0.271, 0.271, 0.8784]], "relaxed_in": "r²SCAN+rVV10", "starting_structure": "a calculated one from the Open Quantum Materials Database"}, "values": {"has_imaginary_modes": false, "highest_frequency_cm-1": 367, "optical_frequencies_at_gamma_cm-1": [38, 38, 47, 47, 51, 61, 71, 71, 72, 75, 102, 102, 106, 106, 111, 177, 177, 199, 202, 241, 242, 242, 246, 259, 259, 279, 291, 301, 301, 301, 304, 304, 308, 312, 333, 333, 338, 350, 357], "highest_longitudinal_frequency_at_gamma_cm-1": 358, "frequencies_at_zone_boundary_cm-1": {"Z": [23, 23, 32, 32, 38, 42, 45, 45, 67, 68, 70, 71, 71, 102, 102, 106, 106, 116, 177, 177, 198, 203, 242, 242, 244, 245, 258, 258, 279, 301, 301, 301, 301, 304, 304, 313, 333, 333, 336, 339, 350, 357], "M": [28, 28, 35, 41, 41, 42, 44, 44, 50, 66, 73, 73, 81, 81, 104, 108, 116, 135, 171, 171, 210, 218, 238, 238, 239, 250, 251, 256, 291, 291, 293, 293, 298, 300, 314, 314, 314, 318, 327, 328, 365, 365], "A": [32, 32, 39, 40, 44, 44, 45, 45, 48, 69, 70, 70, 82, 82, 104, 110, 110, 137, 171, 171, 212, 216, 238, 238, 240, 249, 251, 256, 288, 288, 296, 298, 298, 306, 311, 312, 312, 319, 327, 328, 365, 365], "R": [36, 39, 44, 44, 57, 57, 68, 70, 77, 82, 84, 86, 86, 89, 92, 97, 102, 114, 185, 192, 195, 196, 234, 235, 241, 242, 271, 274, 283, 287, 290, 296, 296, 301, 303, 317, 319, 321, 351, 351, 360, 361], "X": [37, 41, 41, 42, 54, 57, 67, 72, 74, 81, 84, 84, 88, 89, 96, 98, 101, 115, 186, 192, 193, 196, 233, 236, 241, 242, 271, 273, 286, 287, 291, 294, 296, 296, 305, 318, 318, 321, 349, 350, 361, 362]}, "dispersion_cm-1": {"(ζ, 0, 0)": {"ζ = 0": [0, 0, 0, 38, 39, 47, 48, 51, 61, 71, 72, 72, 75, 102, 104, 106, 106, 111, 177, 184, 199, 202, 241, 242, 242, 246, 259, 276, 279, 291, 301, 301, 301, 304, 308, 312, 312, 333, 338, 350, 357, 358], "ζ = 1/4*": [28, 32, 40, 47, 48, 49, 63, 65, 65, 67, 72, 76, 84, 91, 101, 105, 105, 114, 181, 186, 197, 200, 236, 239, 242, 244, 263, 277, 281, 289, 296, 296, 299, 301, 307, 315, 317, 329, 340, 351, 359, 360], "ζ = 1/2": [37, 41, 41, 42, 54, 57, 67, 72, 74, 81, 84, 84, 88, 89, 96, 98, 101, 115, 186, 192, 193, 196, 233, 236, 241, 242, 271, 273, 286, 287, 291, 294, 296, 296, 305, 318, 318, 321, 349, 350, 361, 362]}, "(ζ, ζ, 0)": {"ζ = 0": [0, 0, 0, 38, 39, 47, 48, 51, 61, 71, 72, 72, 75, 102, 104, 106, 106, 111, 177, 184, 199, 202, 241, 242, 242, 246, 259, 276, 279, 291, 301, 301, 301, 304, 308, 312, 312, 333, 338, 350, 357, 358], "ζ = 1/4*": [28, 40, 41, 42, 48, 53, 55, 58, 67, 77, 78, 81, 82, 90, 91, 97, 113, 124, 174, 186, 198, 208, 236, 236, 241, 246, 257, 272, 285, 291, 291, 298, 299, 304, 309, 310, 318, 325, 332, 346, 362, 367], "ζ = 1/2": [28, 28, 35, 41, 41, 42, 44, 44, 50, 66, 73, 73, 81, 81, 104, 108, 116, 135, 171, 171, 210, 218, 238, 238, 239, 250, 251, 256, 291, 291, 293, 293, 298, 300, 314, 314, 314, 318, 327, 328, 365, 365]}, "(0, 0, ζ)": {"ζ = 0": [0, 0, 0, 38, 38, 47, 47, 53, 61, 71, 71, 72, 75, 102, 102, 106, 106, 115, 177, 177, 199, 202, 242, 242, 243, 246, 259, 259, 279, 301, 301, 301, 304, 304, 305, 308, 333, 333, 338, 339, 350, 357], "ζ = 1/4*": [15, 15, 22, 36, 36, 46, 46, 50, 63, 71, 71, 71, 72, 102, 102, 106, 106, 115, 177, 177, 198, 203, 242, 242, 243, 246, 259, 259, 279, 301, 301, 301, 302, 304, 304, 311, 333, 333, 337, 339, 350, 357], "ζ = 1/2": [23, 23, 32, 32, 38, 42, 45, 45, 67, 68, 70, 71, 71, 102, 102, 106, 106, 116, 177, 177, 198, 203, 242, 242, 244, 245, 258, 258, 279, 301, 301, 301, 301, 304, 304, 313, 333, 333, 336, 339, 350, 357]}}, "density_of_states": {"bin_width_cm-1": 20, "percent_of_modes": [0, 6, 11, 11, 9, 5, 1, 0, 2, 4, 3, 5, 6, 4, 11, 10, 5, 4, 4]}, "mean_frequency_cm-1": 189, "mean_frequency_by_element_cm-1": {"Ag": 67, "In": 123, "S": 246}, "debye_temperature_of_the_mean_frequency_K": 363, "widest_gap_cm-1": 34, "branch_groups": [{"branches": 18, "range_cm-1": [0, 137], "kinetic_energy_percent": {"In": 64, "S": 22, "Ag": 14}}, {"branches": 4, "range_cm-1": [171, 218], "kinetic_energy_percent": {"S": 81, "Ag": 11}}, {"branches": 20, "range_cm-1": [233, 367], "kinetic_energy_percent": {"S": 84, "In": 16}}], "zero_point_energy_meV_per_atom": 35.2, "vibrational_free_energy_meV_per_atom": {"50 K": 34, "100 K": 29, "200 K": 8, "298 K": -23, "600 K": -160, "1000 K": -400}, "vibrational_entropy_J_per_K_mol_atoms": {"50 K": 5.9, "100 K": 13.5, "200 K": 25.8, "298 K": 34.6, "600 K": 51.2, "1000 K": 63.7}, "isochoric_heat_capacity_J_per_K_mol_atoms": {"50 K": 8.2, "100 K": 14.3, "200 K": 20.7, "298 K": 22.8, "600 K": 24.4, "1000 K": 24.7}, "isochoric_specific_heat_at_298_K_J_per_g_K": 0.34, "mean_on_site_force_constant_N_per_m": {"Ag": 48, "In": 161, "S": 130}, "rms_displacement_along_one_axis_at_298_K_Å": {"Ag": 0.19, "In": 0.119, "S": 0.124}, "rms_displacement_along_one_axis_at_0_K_Å": {"Ag": 0.058, "In": 0.043, "S": 0.055}, "rms_displacement_by_axis_at_298_K_Å": {"Ag": {"c": 0.186, "perpendicular to c": 0.191}, "In": {"c": 0.127, "perpendicular to c": 0.115}, "S": {"c": 0.121, "perpendicular to c": 0.125}}}, "ground_state": {"method": "r²SCAN+rVV10", "program": "dft", "energy_above_hull_meV_per_atom": 64, "magnetic_order": "none"}, "notes_on_the_results": {"notes": ["The zone's boundary is listed only where a wave doubles the cell. The softest mode there has 65% of its kinetic energy on In, 24% on S and 11% on Ag, and moves the atoms mostly perpendicular to c.", "The remaining notes are on the crystal's structure and ground state.", "The crystal lies 64 meV per atom above another structure of this formula, one from the Materials Project in space group F-43m."]}, "run_times": {"this_property": ["r²SCAN+rVV10 single point (14 atoms, 64 k-points): 27 s on 4 vCPUs (Intel Xeon).", "r²SCAN+rVV10 single point, 57 runs: from 5 s (14 atoms, 64 k-points) to 57 s (28 atoms, 32 k-points) on 16 vCPUs, summing to 21 min.", "r²SCAN DFPT permittivity and Born charges with their ground state (14 atoms, 64 k-points, further k-points of its own for the field's response): 53 s on 16 vCPUs (Intel Xeon).", "phonopy, phonon spectrum and thermal properties from given force constants (14 atoms): 3 s on 4 vCPUs (Intel Xeon).", "phonopy, phonon density of states from given force constants (14 atoms): 3 s on 4 vCPUs (Intel Xeon).", "phonopy, phonon dispersion from given force constants (14 atoms): 2 s on 4 vCPUs (Intel Xeon).", "Together these used 5.8 vCPU-hours."]}}